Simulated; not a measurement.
{"formula": "Sr2Mg3ZnSn4", "space_group": "P-4m2", "property": "plasma frequency and Fermi velocity", "method": {"name": "r²SCAN", "program": "The DFT code and BoltzTraP2 26.3.1", "known_error": "In our tests on 28 metals, its plasma frequencies missed the measured ones by 13% in the median and were mostly too high, most of all in the magnets Fe and FeSn, at 1.7 and 2.6 times the measured."}, "notes": ["The sums over the Fermi surface are at 300 K, without spin–orbit coupling. The plasma frequency is Drude's, unscreened. All electrons are taken to have one mean free path λ, which isn't calculated. Correlations that make electrons heavier are left out."], "caution": "Some of these results are doubtful; see the notes after them.", "structure": {"cell": {"a": 4.738, "c": 12.039}, "sites": [["Sr", "2g", 0, 0.5, 0.2428], ["Mg", "1a", 0, 0, 0], ["Mg", "2g", 0, 0.5, 0.639], ["Zn", "1b", 0.5, 0.5, 0], ["Sn", "1c", 0.5, 0.5, 0.5], ["Sn", "1d", 0, 0, 0.5], ["Sn", "2g", 0, 0.5, 0.8674]], "relaxed_in": "r²SCAN", "starting_structure": "a calculated one from the Alexandria database"}, "values": {"plasma_frequency_eV": 4.24, "rms_fermi_velocity_1e5_m_per_s": 10.3, "resistivity_times_mean_free_path_1e-16_ohm_m2": 34.0, "lowest_plasma_frequency_eV": 0.71, "highest_plasma_frequency_eV": 5.17, "resistivity_times_mean_free_path_along_best_axis_1e-16_ohm_m2": 23.3, "resistivity_times_mean_free_path_along_worst_axis_1e-16_ohm_m2": 409}, "ground_state": {"method": "r²SCAN", "program": "dft", "energy_above_hull_meV_per_atom": 56, "magnetic_order": "none"}, "notes_on_the_results": {"notes": ["The plasma frequency is 5.17 eV in the ab plane and 0.71 along c, with a root mean square of 4.24. On their own k-mesh, these sums have 0.18 states per eV and atom at the Fermi level.", "The resistivity times λ is 23.3 × 10⁻¹⁶ Ω m² in the ab plane and 409 along c, with a harmonic mean of 34.0.", "A check of the slopes at some points suggests that the interpolation makes the plasma frequency about 3% too low."]}, "run_times": {"this_property": ["r²SCAN single point with band energies (10 atoms, 196 k-points, bands at 40 k-points): 21 s on 4 vCPUs (AMD EPYC).", "r²SCAN single point with band energies, 16 runs (10 atoms, 196 k-points): from 10 s (bands at 198 k-points) to 83 s (bands at 2,233 k-points) on 16 vCPUs, summing to 11 min.", "BoltzTraP2, band interpolation and Boltzmann transport, 5 runs (10 atoms, 5 bands): from 4 s (40 irreducible k-points) to 16 s (1,260 irreducible k-points) on 4 vCPUs (AMD EPYC), summing to 41 s.", "BoltzTraP2, band interpolation and Boltzmann transport, 2 runs (10 atoms, 5 bands): 51 s (3,248 irreducible k-points) and 6.2 min (8,932 irreducible k-points) on 32 vCPUs (Intel Xeon).", "Together these used 6.8 vCPU-hours."]}}